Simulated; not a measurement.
{"formula": "WO3", "space_group": "Pbcm", "property": "a calculation that gave no result", "of": {"calculation": "a search for hops in a learned potential", "settings": {"ion": "O", "by": "interstitial"}}, "method": {"name": "a search for hops in a learned potential, for the crystal as relaxed in r²SCAN", "program": "UPET 0.3.1, and the DFT code"}, "notes": ["The remaining notes are on the crystal's structure and ground state.", "A real form can lie above another if it is made at high pressure or temperature. DFT can also misrank two forms, as r²SCAN puts rutile above anatase, and hcp Co above bcc.", "The gap in r²SCAN is typically 20 to 30% too narrow, by our tests."], "caution": "The crystal's structure or ground state is in some doubt; see the notes after the results.", "structure": {"cell": {"a": 3.874, "b": 7.728, "c": 7.461}, "sites": [["W", "4d", 0.0495, 0.2182, 0.25], ["O", "4c", 0.9957, 0.25, 0], ["O", "4d", 0.005, 0.9905, 0.25], ["O", "4d", 0.4958, 0.7374, 0.25]], "relaxed_in": "r²SCAN", "starting_structure": "a calculated one from the Materials Project"}, "ground_state": {"method": "r²SCAN", "program": "dft", "energy_above_hull_meV_per_atom": 7, "magnetic_order": "none"}, "notes_on_the_results": {"notes": ["No barrier is given for interstitial O, since the search in the learned potential failed to reach the saddle of a hop that may decide the barrier, and a second search, in PET-OMat, gave no sound path either. So DFT had no sound path to calculate. The search ran in the learned potential PET-MAD, in a supercell of 64 atoms that repeats every 10.7 Å, with the crystal's lattice held. The interstitial's forms were then relaxed again in a cell of 320 atoms (15.5 Å), whose energies are given. The potential has no notion of charge. In PET-MAD the perfect supercell is slightly unstable: relaxed from small random shifts, its atoms end up to 0.18 Å from their sites, and its energy falls by 0.8 meV per atom, or 0.05 eV in all. The hops are those of the distorted supercell, with one of each kind standing for the rest. The interstitial can rest in several forms. Form A is at (0.85, 0.05, 0.10), with 1 W at 1.89 Å and 1 O at 1.44 Å. Form B, which is 0.09 eV higher, is at (0.40, 0.09, 0.17), with 1 W at 1.89 Å and 1 O at 1.45 Å. Form C, which is 0.04 eV higher, is at (0.58, 0.09, 0.34), with 1 W at 1.89 Å and 1 O at 1.45 Å. Form D, which is 0.03 eV higher, is at (0.41, 0.66, 0.09), with 1 W at 1.89 Å and 1 O at 1.44 Å. Halfway along, and roughly relaxed by the potential in the smaller cell, one hop whose saddle wasn't reached lies at 0.12 eV. The search broke down there, so that is no result. Every barrier, place, length and energy here, but the perfect crystal's, comes from structures that the learned potential relaxed and DFT didn't. Fixed settings of the search for hops, unless a run says otherwise: BFGS relaxes the defect's forms to 0.015 eV/Å or for 150 steps, whichever comes first. A band starts with 5 to 9 images between its ends, and has springs of 1 eV/Å² and the improved tangent. FIRE moves it to 0.3 eV/Å or for 25 steps, and then, with its top image climbing and looser limits for the others, to 0.04 eV/Å or for 80 steps. A band that passes a resting place is split there. A top image that hasn't settled is then moved on its own, by BFGS. A hop is given up if its ends relax to other places, if over 0.12 eV/Å is left on its top image, or if an atom jumps over 2.2 Å between images. In a larger cell BFGS relaxes each form and saddle to 0.01 eV/Å or for 110 steps, with a saddle kept from moving along its band. Any band still running 120 minutes into the search is stopped, and so is any relaxation at 180 minutes. Within one search, any second potential only recalculates the energies, with no atom moved, and its figures aren't given here.", "The remaining notes are on the crystal's structure and ground state.", "The crystal's relaxation began in space group P2_1/c with 16 atoms in the primitive cell, and ended within 0.03 Å of the higher symmetry of space group Pbcm.", "The crystal lies 7 meV per atom above another structure of this formula, a measured one (COD 2106293) in space group P-1."]}, "run_times": {"this_calculation": ["The learned potential PET-MAD, relaxations and nudged elastic bands for an interstitial's hops (65 atoms, at least 1 path, minima and saddles relaxed again with 321 atoms): 81 min on 16 vCPUs (AMD EPYC).", "The learned potential PET-OMat, relaxations and nudged elastic bands for an interstitial's hops, unfinished (65 atoms): 20 s on 16 vCPUs (AMD EPYC).", "Together these used 22 vCPU-hours."]}}